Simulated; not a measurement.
{"formula": "Ru2CrGe", "space_group": "P4/mmm", "property": "plasma frequency and Fermi velocity", "method": {"name": "r²SCAN", "program": "The DFT code and BoltzTraP2 26.3.1", "known_error": "In our tests on 28 metals, its plasma frequencies missed the measured ones by 13% in the median and were mostly too high, most of all in the magnets Fe and FeSn, at 1.7 and 2.6 times the measured."}, "notes": ["BoltzTraP2 interpolated the bands from 180 irreducible k-points. The sums over the Fermi surface are at 300 K, without spin–orbit coupling. The plasma frequency is Drude's, unscreened. All electrons are taken to have one mean free path λ, which isn't calculated. Correlations that make electrons heavier are left out.", "These are the figures of the magnetic order that is given, and can change much with that order.", "The remaining notes are on the crystal's structure and ground state.", "r²SCAN puts the magnetic metals Cr, Fe and Co too low in energy beside many of their compounds, so one that has been made can seem unstable, most of all where that element is among its competing phases.", "r²SCAN can give a metal moments that are too large, or that the real one lacks, and can choose the wrong order."], "values": {"plasma_frequency_eV": 2.2, "rms_fermi_velocity_1e5_m_per_s": 2.98, "resistivity_times_mean_free_path_1e-16_ohm_m2": 33.8, "lowest_plasma_frequency_eV": 1.67, "highest_plasma_frequency_eV": 2.43, "resistivity_times_mean_free_path_along_best_axis_1e-16_ohm_m2": 29.5, "resistivity_times_mean_free_path_along_worst_axis_1e-16_ohm_m2": 47.7}, "structure": {"cell": {"a": 4.223, "c": 3.004}, "sites": [["Ru", "2e", 0, 0.5, 0.5], ["Cr", "1a", 0, 0, 0], ["Ge", "1c", 0.5, 0.5, 0]], "relaxed_in": "r²SCAN", "starting_structure": "a calculated one from the Open Quantum Materials Database"}, "ground_state": {"method": "r²SCAN", "program": "dft", "energy_above_hull_meV_per_atom": 105, "magnetic_order": "antiferromagnetic"}, "notes_on_the_results": {"notes": ["The plasma frequency is 2.43 eV in the ab plane and 1.67 along c, with a root mean square of 2.20. On their own k-mesh, these sums have 0.28 states per eV and atom at the Fermi level.", "The resistivity times λ is 29.5 × 10⁻¹⁶ Ω m² in the ab plane and 47.7 along c, with a harmonic mean of 33.8.", "The remaining notes are on the crystal's structure and ground state.", "The crystal lies 105 meV per atom above another structure of this formula, one from the Materials Project in space group Fm-3m."]}, "run_times": {"this_property": ["r²SCAN single point with band energies, 3 runs (8 atoms, 864 k-points, spin-polarised): from 8 s (bands at 75 k-points) to 26 s (bands at 180 k-points) on 16 vCPUs, summing to 51 s.", "BoltzTraP2, band interpolation and Boltzmann transport, 2 runs (8 atoms, 10 bands): 7 s (75 irreducible k-points) and 7 s (180 irreducible k-points) on 4 vCPUs (AMD EPYC).", "Together these used 15 vCPU-minutes."]}}